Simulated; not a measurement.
{"series": "Ions by the loss of Me from IrMe(CO)ₙ, in the gas", "what_changes": "the number of CO ligands, n", "about": "These values are gathered from the members' own records, and the series may have further members that aren't given here. A pair of members is compared in the methods that have both. The methods disagree on it if two put it in opposite orders, each by more than any stated margin, and it's otherwise too close to tell if one is within that margin. Signs are counted likewise. A percentage is null where the mean size is within the margin. Agreement between methods doesn't show that they're right.", "quantities": [{"quantity": "the threshold at 0 K of dissociative attachment, with the electron on what is lost, in eV", "methods_and_checks": ["A threshold is the least energy that an electron has to bring for the parts at rest, with no barrier or resonance calculated, and a negative one means that the step gives out energy. Single points in PySCF, in a triple-zeta basis with diffuse functions (quadruple zeta for CCSD(T)), on ωB97X-D3(BJ) structures, with a shared spin–orbit shift and, unless the value is vertical, zero-point energy. A member may never have been made. Each ion has the lowest form that any start reached. Other isomers weren't searched for, and may lie lower. Thresholds of attachment aren't checked against measurements."], "members": [{"member": "e⁻ + IrMe → Ir + CH3⁻", "ωB97M-V": 2.79, "PBE0-D3(BJ)": 2.84, "r²SCAN-D4": 3.01, "B2GP-PLYP-D3(BJ)": 2.9, "CCSD(T)": 2.81}, {"member": "e⁻ + IrMe(CO) → Ir(CO) + CH3⁻", "ωB97M-V": 2.19, "PBE0-D3(BJ)": 2.45, "r²SCAN-D4": 2.49, "B2GP-PLYP-D3(BJ)": 2.47, "CCSD(T)": 2.34}, {"member": "e⁻ + IrMe(CO)2 → Ir(CO)2 + CH3⁻", "ωB97M-V": 2.19, "PBE0-D3(BJ)": 2.46, "r²SCAN-D4": 2.5, "B2GP-PLYP-D3(BJ)": 2.44, "CCSD(T)": 2.31}, {"member": "e⁻ + IrMe(CO)3 → Ir(CO)3 + CH3⁻", "ωB97M-V": 2.81, "PBE0-D3(BJ)": 2.81, "r²SCAN-D4": 2.69, "B2GP-PLYP-D3(BJ)": 2.88, "CCSD(T)": 2.81}, {"member": "e⁻ + IrMe(CO)4 → Ir(CO)4 + CH3⁻", "ωB97M-V": 2.32, "PBE0-D3(BJ)": 2.28, "r²SCAN-D4": 2.21, "B2GP-PLYP-D3(BJ)": 2.42}], "agreement": {"margin": 0.05, "all methods": {"on_each_member's_sign": {"agree": 5, "disagree": 0}, "on_each_pair's_order": {"agree": 6, "disagree": 2, "too_close_to_tell": 2}}, "PBE0-D3(BJ) against ωB97M-V": {"on_each_member's_sign": {"agree": 5, "disagree": 0}, "on_each_pair's_order": {"agree": 6, "disagree": 2, "too_close_to_tell": 2}, "mean_difference": 0.108, "mean_absolute_difference_as_percent_of_the_mean_size": 5.0, "mean_absolute_difference_in_changes_between_members_as_percent_of_their_mean_size": 47.8}, "r²SCAN-D4 against ωB97M-V": {"on_each_member's_sign": {"agree": 5, "disagree": 0}, "on_each_pair's_order": {"agree": 6, "disagree": 2, "too_close_to_tell": 2}, "mean_difference": 0.12, "mean_absolute_difference_as_percent_of_the_mean_size": 8.6, "mean_absolute_difference_in_changes_between_members_as_percent_of_their_mean_size": 69.0}, "B2GP-PLYP-D3(BJ) against ωB97M-V": {"on_each_member's_sign": {"agree": 5, "disagree": 0}, "on_each_pair's_order": {"agree": 6, "disagree": 0, "too_close_to_tell": 4}, "mean_difference": 0.162, "mean_absolute_difference_as_percent_of_the_mean_size": 6.6, "mean_absolute_difference_in_changes_between_members_as_percent_of_their_mean_size": 31.0}, "CCSD(T) against ωB97M-V": {"on_each_member's_sign": {"agree": 4, "disagree": 0}, "on_each_pair's_order": {"agree": 4, "disagree": 0, "too_close_to_tell": 2}, "mean_difference": 0.0725, "mean_absolute_difference_as_percent_of_the_mean_size": 2.9, "mean_absolute_difference_in_changes_between_members_as_percent_of_their_mean_size": 22.4}}}, {"quantity": "the threshold at 0 K of dissociative ionisation, in eV", "methods_and_checks": ["A threshold is the least energy that an electron has to bring for the parts at rest, with no barrier or resonance calculated, and a negative one means that the step gives out energy. Single points in PySCF, in a triple-zeta basis with diffuse functions (quadruple zeta for CCSD(T)), on ωB97X-D3(BJ) structures, with a shared spin–orbit shift and, unless the value is vertical, zero-point energy. A member may never have been made. Each ion has the lowest form that any start reached. Other isomers weren't searched for, and may lie lower. The check that follows covers only the members that are marked as within it. On 16 measured thresholds of dissociative ionisation (of halomethanes, three hydrides and three carbonyls), ωB97M-V is off by a mean of 0.25 eV (2.1%), which passes the limit of 3% that was set beforehand, as do its trends."], "members": [{"member": "e⁻ + IrMe → Ir⁺ + CH3 + 2 e⁻", "note": "The methods disagree on the spin of Ir⁺: the triplet is lower in ωB97M-V, by up to 0.13 eV. The relaxed Ir⁺ is taken as the quintet in every method.", "ωB97M-V": 11.71, "PBE0-D3(BJ)": 11.62, "r²SCAN-D4": 11.72, "B2GP-PLYP-D3(BJ)": 11.66, "CCSD(T)": 11.54}, {"member": "e⁻ + IrMe(CO) → Ir(CO)⁺ + CH3 + 2 e⁻", "note": "ωB97M-V is 0.42 eV from CCSD(T) for this value, so the main value is unsure. The spin–orbit shift, which is only rough for a transition metal's ions, is 0.31 eV for this value.", "ωB97M-V": 10.66, "PBE0-D3(BJ)": 10.95, "r²SCAN-D4": 11.09, "B2GP-PLYP-D3(BJ)": 11.18, "CCSD(T)": 11.08}, {"member": "e⁻ + IrMe(CO)2 → Ir(CO)2⁺ + CH3 + 2 e⁻", "note": "The triplet of Ir(CO)2⁺ lies too close to its singlet to be sure of its spin.", "ωB97M-V": 10.73, "PBE0-D3(BJ)": 10.84, "r²SCAN-D4": 10.88, "B2GP-PLYP-D3(BJ)": 10.91, "CCSD(T)": 10.8}, {"member": "e⁻ + IrMe(CO)3 → Ir(CO)3⁺ + CH3 + 2 e⁻", "ωB97M-V": 10.4, "PBE0-D3(BJ)": 10.5, "r²SCAN-D4": 10.52, "B2GP-PLYP-D3(BJ)": 10.58, "CCSD(T)": 10.46}, {"member": "e⁻ + IrMe(CO)4 → Ir(CO)4⁺ + CH3 + 2 e⁻", "ωB97M-V": 9.05, "PBE0-D3(BJ)": 9.2, "r²SCAN-D4": 9.28, "B2GP-PLYP-D3(BJ)": 9.2}], "agreement": {"margin": 0.05, "all methods": {"on_each_member's_sign": {"agree": 5, "disagree": 0}, "on_each_pair's_order": {"agree": 9, "disagree": 1}}, "PBE0-D3(BJ) against ωB97M-V": {"on_each_member's_sign": {"agree": 5, "disagree": 0}, "on_each_pair's_order": {"agree": 9, "disagree": 1}, "mean_difference": 0.112, "mean_absolute_difference_as_percent_of_the_mean_size": 1.4, "mean_absolute_difference_in_changes_between_members_as_percent_of_their_mean_size": 14.3}, "r²SCAN-D4 against ωB97M-V": {"on_each_member's_sign": {"agree": 5, "disagree": 0}, "on_each_pair's_order": {"agree": 9, "disagree": 1}, "mean_difference": 0.188, "mean_absolute_difference_as_percent_of_the_mean_size": 1.8, "mean_absolute_difference_in_changes_between_members_as_percent_of_their_mean_size": 16.8}, "B2GP-PLYP-D3(BJ) against ωB97M-V": {"on_each_member's_sign": {"agree": 5, "disagree": 0}, "on_each_pair's_order": {"agree": 9, "disagree": 1}, "mean_difference": 0.196, "mean_absolute_difference_as_percent_of_the_mean_size": 2.1, "mean_absolute_difference_in_changes_between_members_as_percent_of_their_mean_size": 20.7}, "CCSD(T) against ωB97M-V": {"on_each_member's_sign": {"agree": 4, "disagree": 0}, "on_each_pair's_order": {"agree": 5, "disagree": 1}, "mean_difference": 0.095, "mean_absolute_difference_as_percent_of_the_mean_size": 1.7, "mean_absolute_difference_in_changes_between_members_as_percent_of_their_mean_size": 44.5}}}, {"quantity": "the threshold at 0 K of dissociative attachment, with the electron on what remains, in eV", "methods_and_checks": ["A threshold is the least energy that an electron has to bring for the parts at rest, with no barrier or resonance calculated, and a negative one means that the step gives out energy. Single points in PySCF, in a triple-zeta basis with diffuse functions (quadruple zeta for CCSD(T)), on ωB97X-D3(BJ) structures, with a shared spin–orbit shift and, unless the value is vertical, zero-point energy. A member may never have been made. Each ion has the lowest form that any start reached. Other isomers weren't searched for, and may lie lower. Thresholds of attachment aren't checked against measurements."], "members": [{"member": "e⁻ + IrMe → Ir⁻ + CH3", "ωB97M-V": 1.45, "PBE0-D3(BJ)": 1.35, "r²SCAN-D4": 1.29, "B2GP-PLYP-D3(BJ)": 1.35, "CCSD(T)": 1.21}, {"member": "e⁻ + IrMe(CO) → Ir(CO)⁻ + CH3", "note": "ωB97M-V is 0.39 eV from CCSD(T) for this value, so the main value is unsure.", "ωB97M-V": 1.35, "PBE0-D3(BJ)": 1.2, "r²SCAN-D4": 1.08, "B2GP-PLYP-D3(BJ)": 0.94, "CCSD(T)": 0.96}, {"member": "e⁻ + IrMe(CO)2 → Ir(CO)2⁻ + CH3", "note": "ωB97M-V is 0.41 eV from CCSD(T) for this value, so the main value is unsure.", "ωB97M-V": 0.62, "PBE0-D3(BJ)": 0.35, "r²SCAN-D4": 0.12, "B2GP-PLYP-D3(BJ)": 0.02, "CCSD(T)": 0.21}, {"member": "e⁻ + IrMe(CO)3 → Ir(CO)3⁻ + CH3", "ωB97M-V": 0.43, "PBE0-D3(BJ)": 0.15, "r²SCAN-D4": -0.15, "B2GP-PLYP-D3(BJ)": 0.05, "CCSD(T)": 0.26}, {"member": "e⁻ + IrMe(CO)4 → Ir(CO)4⁻ + CH3", "ωB97M-V": -0.43, "PBE0-D3(BJ)": -0.7, "r²SCAN-D4": -0.98, "B2GP-PLYP-D3(BJ)": -0.8}], "agreement": {"margin": 0.05, "all methods": {"on_each_member's_sign": {"agree": 3, "disagree": 1, "too_close_to_tell": 1}, "on_each_pair's_order": {"agree": 9, "disagree": 0, "too_close_to_tell": 1}}, "PBE0-D3(BJ) against ωB97M-V": {"on_each_member's_sign": {"agree": 5, "disagree": 0}, "on_each_pair's_order": {"agree": 10, "disagree": 0}, "mean_difference": -0.214, "mean_absolute_difference_as_percent_of_the_mean_size": 25.0, "mean_absolute_difference_in_changes_between_members_as_percent_of_their_mean_size": 10.3}, "r²SCAN-D4 against ωB97M-V": {"on_each_member's_sign": {"agree": 4, "disagree": 1}, "on_each_pair's_order": {"agree": 10, "disagree": 0}, "mean_difference": -0.412, "mean_absolute_difference_as_percent_of_the_mean_size": 48.1, "mean_absolute_difference_in_changes_between_members_as_percent_of_their_mean_size": 23.9}, "B2GP-PLYP-D3(BJ) against ωB97M-V": {"on_each_member's_sign": {"agree": 3, "disagree": 0, "too_close_to_tell": 2}, "on_each_pair's_order": {"agree": 9, "disagree": 0, "too_close_to_tell": 1}, "mean_difference": -0.372, "mean_absolute_difference_as_percent_of_the_mean_size": 43.5, "mean_absolute_difference_in_changes_between_members_as_percent_of_their_mean_size": 22.2}, "CCSD(T) against ωB97M-V": {"on_each_member's_sign": {"agree": 4, "disagree": 0}, "on_each_pair's_order": {"agree": 5, "disagree": 0, "too_close_to_tell": 1}, "mean_difference": -0.303, "mean_absolute_difference_as_percent_of_the_mean_size": 31.4, "mean_absolute_difference_in_changes_between_members_as_percent_of_their_mean_size": 23.0}}}]}